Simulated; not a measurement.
{"formula": "C9H10AgNO2", "space_group": "P2_1", "property": "band gap", "method": {"name": "HSE06, without phonons or spin–orbit coupling, but for the values that name the coupling", "program": "dft"}, "notes": ["HSE06's band edges were sought on its k-mesh, at points where the ground state's bands lie at or near their edges, and where its own levels pointed to a narrower gap. So a place that symmetry doesn't fix is usually taken from those bands, and is only rough.", "Coordinates of k are in the reciprocal axes of the conventional cell."], "structure": {"cell": {"a": 7.23, "b": 6.264, "c": 9.706, "beta": 105.96}, "sites": [["Ag", "2a", 0.077, -0.0081, 0.1127], ["C", "2a", 0.0435, 0.4342, 0.2689], ["C", "2a", 0.0524, 0.1348, 0.4257], ["C", "2a", 0.0513, 0.7644, 0.6862], ["C", "2a", 0.2365, 0.4768, 0.3367], ["C", "2a", 0.2433, 0.1797, 0.4954], ["C", "2a", 0.2636, 0.7285, 0.7482], ["C", "2a", 0.3161, 0.5214, 0.8346], ["C", "2a", 0.3358, 0.3512, 0.4516], ["C", "2a", 0.465, 0.0141, 0.112], ["O", "2a", 0.385, 0.1076, -0.0022], ["O", "2a", 0.3766, 0.921, 0.1919], ["N", "2a", 0.2292, 0.516, 0.9552], ["H", "2a", 0.02, 0.5033, 0.5386], ["H", "2a", 0.0374, 0.0371, 0.8171], ["H", "2a", 0.2821, 0.64, 1.0228], ["H", "2a", 0.2771, 0.3786, 1.0104], ["H", "2a", 0.2647, 0.3827, 0.7667], ["H", "2a", 0.3072, 0.6115, 0.3021], ["H", "2a", 0.3191, 0.0842, 0.5866], ["H", "2a", 0.3267, 0.8629, 0.8172], ["H", "2a", 0.3325, 0.7201, 0.661], ["H", "2a", 0.4829, 0.3884, 0.5098]], "relaxed_in": "r²SCAN+rVV10", "starting_structure": "a measured one from the Crystallography Open Database"}, "values": {"band_gap_eV": 4.8, "gap_type": "indirect", "valence_top_at": "Γ", "conduction_bottom_at": "near k = (0.32, 0, 0.19)", "least_direct_gap_eV": 4.86, "least_direct_gap_at": "Γ", "band_gap_with_spin_orbit_eV": 4.78}, "ground_state": {"method": "r²SCAN+rVV10", "program": "dft", "energy_above_hull_meV_per_atom": 170, "band_gap_eV": 3.74, "magnetic_order": "none"}, "notes_on_the_results": {"notes": ["The gap with spin–orbit coupling is HSE06's, less the 0.02 eV that the coupling takes from the gap in r²SCAN on this structure.", "The remaining notes are on the crystal's structure and ground state.", "Its volume ends 6% smaller than in the measured structure from which it began. The calculation leaves out thermal and zero-point expansion."], "on_the_method": {"known_error": "In our tests on crystals other than halides to which it gave 4 to 6 eV, HSE06 missed 14 measured band gaps by 0.4 eV on average, nearly always too narrow, and 28 edges of absorption by as much, either way."}}, "run_times": {"this_property": ["HSE06 single point with band energies (46 atoms, 12 k-points, bands at 7 k-points): 46 s on 16 vCPUs (AMD EPYC).", "r²SCAN single point (46 atoms, 24 k-points): 24 s on 4 vCPUs (AMD EPYC).", "r²SCAN single point (46 atoms, 90 k-points): 26 s on 16 vCPUs (AMD EPYC).", "r²SCAN single point with band energies, 2 runs (46 atoms, 24 k-points): 16 s (bands at 27 k-points) and 32 s (bands at 71 k-points) on 16 vCPUs (AMD EPYC).", "r²SCAN+SOC single point with band energies (46 atoms, 24 k-points, with a search for the band edges over many further k-points): 2.0 min on 16 vCPUs (AMD EPYC).", "Together these used 65 vCPU-minutes.", "Of these, the runs added for a study of the band edges with spin–orbit coupling (methods run: r²SCAN, r²SCAN+SOC) used 53 vCPU-minutes.", "A calculation may also rest on runs that weren't added for it."]}}